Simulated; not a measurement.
{"formula": "TaCo3Ga2", "space_group": "P-3m1", "property": "magnetocrystalline anisotropy and orbital moments", "method": {"name": "r²SCAN with spin–orbit coupling, in the projected form, by second variation, summed by tetrahedra", "program": "dft", "known_error": "On 20 ferromagnetic metals in our tests, given their measured structures and orders, it had the measured easy direction for 16 and the anisotropy constant within a factor of two for 10, but another order can reverse its sign. r²SCAN has no unique form for spins that can tilt. On 60 random magnets with small cells, in the DFT code but with smearing, older PAW data and coarser k-meshes, the spin–orbit part in its multicollinear form, which we trust less, differed from the projected form's by a median of 21%, and had the other sign for 6. In the projected form, second variation came within 10% of self-consistent runs for 56 of the 58 of those that had both."}, "notes": ["With so heavy an element, second variation can be a third off a self-consistent result.", "The anisotropy is for 0 K, and includes the dipolar energy. We haven't tested the orbital moments against measurements.", "An element's sites are numbered as they come in the structure.", "The remaining notes are on the crystal's structure and ground state.", "r²SCAN puts the magnetic metals Cr, Fe and Co too low in energy beside many of their compounds, so one that has been made can seem unstable, most of all where that element is among its competing phases.", "r²SCAN can give a metal moments that are too large, or that the real one lacks, and can choose the wrong order."], "structure": {"cell": {"a": 4.126, "c": 5.093}, "sites": [["Ta", "1a", 0, 0, 0], ["Co", "1b", 0, 0, 0.5], ["Co", "2d", "1/3", "2/3", 0.1654], ["Ga", "2d", "1/3", "2/3", 0.6655]], "relaxed_in": "r²SCAN", "starting_structure": "a calculated one from the Alexandria database"}, "values": {"anisotropy_constant_MJ_per_m3": -0.22, "anisotropy_energy_meV_per_magnetic_atom": -0.034, "easy_plane_at_right_angles_to": "c", "direction_is_clear_of_the_k_point_error": true, "field_that_turns_it_out_of_the_plane_T": 1.7, "spin_magnetisation_T": 0.32, "orbital_moments_μB": {"spins along c": {"Ta": 0.009, "Co1": 0.022, "Co2": 0.038, "Ga": -0.003}, "spins along a": {"Ta": 0.018, "Co1": 0.028, "Co2": 0.025, "Ga": -0.003}}}, "ground_state": {"method": "r²SCAN", "program": "dft", "energy_above_hull_meV_per_atom": 34, "magnetic_order": "ferromagnetic"}, "notes_on_the_results": {"notes": ["Spin–orbit coupling is added to the collinear state by second variation. In r²SCAN the spin moments within atomic spheres are Ta −0.16, Co1 0.90, Co2 0.88 μB.", "The spins lie in the plane at right angles to c. Along c they cost 0.0339 meV per magnetic atom more, so K = −0.217 MJ/m³, to within about 0.076 from the k-points and how they are summed.", "In meV per magnetic atom, the energy along a less that along c is made of −0.047 from spin–orbit coupling in second variation with smearing, +0.013 from removing the smearing and +0.000 from the dipolar fields between the atoms (without a sample's shape). Half the change in each element's spin–orbit energy is Ta −0.049, Co +0.015, Ga −0.008. That splits what two elements cause together equally between them, and would add up to the first part if second order were exact.", "Orbital moments are means over a site's atoms, projected on orthogonalised (Löwdin) atomic orbitals, in second variation, and positive where parallel to the atom's spin.", "As a magnet it has no easy axis, and so no magnetic hardness.", "The dipolar part is summed over the spin density of the run without spin–orbit coupling. It leaves out each atom's field on itself, taking an atom to be all the points that lie nearest to it.", "In its projected form, r²SCAN sees the spin density only along the direction that is being tested, so a tilt of the spins away from that direction has no exchange field.", "The finest k-mesh has 3,888 points. The directions' energies are summed on it by tetrahedra, which have no smearing but converge more slowly with the k-mesh. The density, the spin and orbital moments and the elements' shares have a Gaussian smearing of 0.1 eV. The PAW data and the cutoff, of 561 eV, are the defaults of the DFT code."]}, "run_times": {"this_property": ["r²SCAN single point (6 atoms, 486 k-points, spin-polarised): 22 s on 4 vCPUs (Intel Xeon).", "NumPy and SciPy, dipolar sum over the spin density: 4 s on 4 vCPUs (Intel Xeon).", "r²SCAN single point with force-theorem magnetic anisotropy, continued from the converged state (6 atoms, 486 k-points, 3,888-point k-mesh for the non-self-consistent bands, spin-polarised): 4.5 min on 4 vCPUs (Intel Xeon).", "Together these used 20 vCPU-minutes."]}}